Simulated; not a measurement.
{"formula": "Ag2MnBr6", "space_group": "Pnnm", "property": "relaxed structure and formation energy", "method": {"name": "r²SCAN+U+rVV10 (U = 1.7 eV on Mn)", "program": "dft", "known_error": "On oxides and halides with a U in our tests, it missed measured formation enthalpies by 0.03 eV per atom and volumes by 2% on average. Its competing phases and elements may have used any of our builds. Put on one zero, their energies agreed within 0.13 meV per atom in nine of ten, but about one magnetic run in fifty ended in another state."}, "notes": ["A learned potential took the relaxation's first steps, and DFT finished it. No distortion of lower symmetry was looked for, except any that an order of spins or orbitals brings, so the crystal may be unstable against one.", "The hull is built from a list of measured and predicted phases of these elements, in the same method. Most of those were relaxed by a learned potential and then loosely by DFT, which in a few left the potential's cell as it was.", "The energies of the metals with a U, and of O₂, F₂ and Cl₂, each have a shift that is fitted to measured formation enthalpies.", "The states at the Fermi level are averaged over about 0.1 eV.", "A label such as Br1 counts that element's sites, in the structure's order.", "The formation energy is relative to fcc Ag, Mn's fitted energy and solid Br₂.", "Our list of phases has no other structure of this formula, so none was compared.", "r²SCAN+U+rVV10 can choose the wrong magnetic order, or give one to a crystal that really has none."], "caution": "Some of these results are doubtful; see the notes after them.", "structure": {"cell": {"a": 6.141, "b": 6.751, "c": 11.526}, "sites": [["Ag", "4e", 0, 0, 0.1715], ["Mn", "2c", 0, 0.5, 0], ["Br", "4g", 0.2441, 0.1781, 0], ["Br", "8h", 0.2453, 0.6674, 0.1608]], "relaxed_in": "r²SCAN+U+rVV10 (U = 1.7 eV on Mn)", "before_relaxation": {"source": "a calculated one from the Alexandria database", "space_group": "Pnnm", "cell": {"a": 6.551, "b": 6.858, "c": 11.58}, "sites": [["Ag", "4e", 0, 0, 0.1884], ["Mn", "2c", 0, 0.5, 0], ["Br", "4g", 0.2203, 0.2136, 0], ["Br", "8h", 0.2179, 0.6565, 0.1525]]}}, "values": {"formation_energy_eV_per_atom": -0.588, "energy_above_hull_meV_per_atom": 38, "band_gap_eV": 0.0, "states_at_fermi_level_per_eV_per_atom": 0.61, "unenhanced_sommerfeld_coefficient_mJ_per_K2_per_mol_of_atoms": 1.43, "density_g_per_cm3": 5.21, "volume_Å3_per_atom": 26.55, "magnetic_order": "ferrimagnetic", "kind_of_order_is_decided_in_this_method": true, "net_moment_μB_per_formula_unit": 3.02, "dimensions_of_bonding": 3, "is_polar": false, "nearest_neighbours_Å": {"Mn–Br": 2.64, "Ag–Br": 2.71}, "neighbours": {"Ag": "6 Br (2 at 2.71, 2 at 2.73 and 2 at 2.76 Å) [AgBr₆ octahedron, angles 85 to 93°]", "Mn": "6 Br at 2.64 Å [MnBr₆ octahedron]", "Br1": "1 Mn at 2.64 Å and 2 Ag at 2.76 Å", "Br2": "1 Mn at 2.64 Å and 2 Ag at 2.71 and 2.73 Å"}, "shortest_distances_of_other_pairs_Å": {"Ag–Mn": 3.91, "Ag–Ag": 3.95}, "lowest_mixture_of_other_formulas": [{"formula": "Ag3Br4", "space_group": "C2/m", "share_of_atoms": 0.518, "formation_energy_eV_per_atom": -0.397, "structure_is_by_analogy": true}, {"formula": "MnBr2", "space_group": "P-3m1", "share_of_atoms": 0.333, "formation_energy_eV_per_atom": -1.259, "structure_is_from": "the Materials Project"}, {"formula": "Br2", "share_of_atoms": 0.148}], "energy_above_that_mixture_meV_per_atom": 38}, "notes_on_the_results": {"notes": ["Through its 6 Br, Ag shares edges with 1 Ag and 2 Mn, and corners with 4 Ag (Ag–Br–Ag 129°) and 2 Mn. Through its 6 Br, Mn shares edges with 4 Ag, and corners with 4 Ag.", "Occupations of the d shells' natural orbitals, out of 1 for each spin, with U = 1.7 eV on Mn: Mn, majority 1.00 × 3, 0.98, 0.94 and minority 0.12 × 2, 0.03 × 3.", "The electrons with a U may settle in several states, and this is the lowest that a search found in this cell.", "The crystal comes out as a metal with its U, which suits insulators: a U favours moments, and an order of charges or orbitals that would open a gap can be missed."]}, "run_times": {"relaxation_and_ground_state": ["The learned potential PET-OMat, first guess at the structure, which DFT may not use (18 atoms): 8 s on 4 vCPUs (Intel Xeon).", "r²SCAN+U+rVV10 single point, 4 runs (18 atoms, 18 k-points, spin-polarised): from 18 s (light settings) to 37 s on 4 vCPUs (Intel Xeon), summing to 1.7 min.", "r²SCAN+U+rVV10 single point, 21 runs (spin-polarised): from 8 s (18 atoms, 72 k-points, light settings) to 2.4 min (36 atoms, 112 k-points) on 16 vCPUs, summing to 11 min.", "r²SCAN+U+rVV10 search for the lowest filling of the orbitals, 2 runs (18 atoms, 8 k-points, spin-polarised, light settings): 38 s to 4.9 min each on 4 vCPUs (Intel Xeon).", "r²SCAN+U+rVV10 search for the lowest filling of the orbitals (36 atoms, 9 k-points, spin-polarised, light settings): 2.9 min on 16 vCPUs (Intel Xeon).", "r²SCAN+U+rVV10 relaxation, 4 runs (spin-polarised): from 42 s (18 atoms, 72 k-points, 8 steps) to 5.8 min (36 atoms, 50 k-points, 16 steps) on 16 vCPUs (AMD EPYC), summing to 10 min.", "r²SCAN+U+rVV10 single point with band energies, 2 runs (18 atoms, 224 k-points, spin-polarised): 33 s (bands at 20 k-points) and 42 s (bands at 120 k-points) on 16 vCPUs (AMD EPYC).", "Together these used 7.2 vCPU-hours."]}}